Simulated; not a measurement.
{"step": "CHC(O)O* → CC(O)O* + H*", "face": "Ru(10-15)", "about": "Part of a network of reactions for the thermal atomic layer deposition of Ru on itself. The slab was cut from the crystal at rev-vdW-DF2's lattice (a = 2.711, c = 4.276 Å), and is 7.2 Å thick, with its lowest 50% of atoms held. It has narrow (0001) terraces, between steps of both close-packed sorts. In rev-vdW-DF2's tests of this slab with Cl, CO and an adatom, a finer k-mesh than the energies' moved an energy of adsorption by up to 0.01 eV (0.6%), a wider cell (where the site was the same) by 0.01 eV (0.6%), and more held layers by 0.13 eV (7.0%), where the percentages are of those energies' mean size.", "method": "Plane-wave PAW DFT in our DFT code. rev-vdW-DF2 made the structures and vibrations, from starts that learned potentials proposed, and r²SCAN+rVV10, optB88-vdW and RPBE are single points on those structures. optB88-vdW is close kin to rev-vdW-DF2, so their agreement shows little, and RPBE has no dispersion, so it binds large fragments too weakly. A star marks what is adsorbed. Each fragment is alone in its cell on a clean face, where a film that grows is crowded and rough. Energies are electronic, with no zero-point energy unless they say so. The slab is Ru80, with its lowest 40 atoms held, in a cell of 1.35 nm² by 22.5 Å, with a dipole correction. Its k-mesh is 2×2 shifted for structures and 3×3 for energies, which are extrapolated from a Gaussian smearing of 0.2 eV. Each energy had a search for lower electronic states. rev-vdW-DF2's also tested for a magnet, and the other methods have spin only where it found one. Wavenumbers are with the slab held still, so by the reduced mass the stretch of a bond to one of its atoms is too low, by up to about half where that atom is much the lighter. Reactants and products are each at their lowest found, and apart, from runs that aren't among those timed here. Atoms count as bonded within 1.22 times the sum of their covalent radii plus 0.1 Å, and hollows of different stacking aren't told apart.", "search": "The learned potential PET-MAD began 18 scans and 40 guesses with the bonds half made, and refined the lowest, which it also tried at 24 other places. Another learned potential climbed from 32 copies of the lowest tops. DFT tried 2 of the lowest paths, and a lower one may exist. Moves between sites and conformers are taken to be faster than the step. One calculator jumped between all these structures, which is the likely cause of any warning on its trajectory's energy.", "known_errors": ["Against 15 barriers of small molecules on Ru, Rh, Ir and NiAl, derived from measurements (three are those of functionals that match molecular beams, one of them RPBE), the mean absolute error was 0.41 eV (46% of the mean size) in rev-vdW-DF2, 0.50 (55%) in r²SCAN+rVV10, 0.35 (39%) in optB88-vdW and 0.16 (18%) in RPBE. On average rev-vdW-DF2 put the 7 from the gas 0.56 eV (77%) too low, the 5 splittings on the surface 0.29 eV (31%) too low and the 3 recombinations 0.28 eV (22%) too high. In rev-vdW-DF2, 29 differences between them of over 0.2 eV (0.87 on average) were 58% off, and 86% had the right sign. So rev-vdW-DF2 missed our pass mark (0.2 eV and 25%, with differences under 50% off and 85% right in sign). RPBE met it. Trends between faces are barely tested. No measured case had a halogen, a precursor or a large ligand, or was on Mo or a silicide.", "A random 162 steps were searched again on PET-MAD alone, about three times as hard and from another seed. In rev-vdW-DF2 its top was over 0.1 eV lower (about 14% of a typical barrier) in 24, and that much higher in 11. Only 10 of the lower ones were converged saddles that lead to the products, and those were at most 0.5 eV lower.", "As a test of the program alone, VASP made r²SCAN+rVV10 single points on the same structures for 1099 steps of smaller fragments without spin. Its barriers differed from our DFT code's by a mean 0.004 eV (0.6% of their mean size), and by at most 0.03."], "outcome": "The top is a saddle that was converged on DFT's forces, with a negative curvature along its mode. DFT relaxations from its two sides gave the structures before and after it. Those could stop at 0.05 eV/Å, so either may be a shelf and no true minimum.", "top_above_the_reactants_eV": {"rev-vdW-DF2": 0.3, "r²SCAN+rVV10": 0.34, "optB88-vdW": 0.39, "RPBE": 0.17, "range": "0.22 eV, 73% of their mean size (0.09 eV without RPBE)"}, "reaction_energy_eV": {"rev-vdW-DF2": -0.63, "r²SCAN+rVV10": -0.64, "optB88-vdW": -0.59, "RPBE": -0.79, "range": "0.20 eV, 30% of their mean size (0.05 eV without RPBE)", "signs": "agree"}, "rates": {"about": "By transition-state theory, at kT/h over the highest in free energy of the top and the two sides, with no tunnelling, diffusion or count of equivalent paths. Where two fragments meet, a constant is per site, and is to be multiplied by both coverages. The adsorbate's atoms vibrate harmonically on a rigid slab, with imaginary modes and those under 50 cm⁻¹ raised to that, which understates the entropy of what is loosely bound.", "°C": [200, 300, 400], "forward": {"rev-vdW-DF2_zero_point_change_to_the_top_eV": -0.17, "rev-vdW-DF2_prefactor_over_the_top_at_300_°C_per_s": "1.0e+13", "log10_rate_constant_per_s": {"rev-vdW-DF2": [11.5, 11.8, 12.1], "r²SCAN+rVV10": [11.0, 11.4, 11.7], "optB88-vdW": [10.5, 11.0, 11.4], "RPBE": [12.9, 13.0, 13.1], "range": [2.4, 2.0, 1.7], "range_without_RPBE": [1.0, 0.8, 0.7]}}, "backward": {"rev-vdW-DF2_zero_point_change_to_the_top_eV": -0.05, "rev-vdW-DF2_prefactor_over_the_top_at_300_°C_per_s": "8.1e+12", "log10_rate_constant_per_s": {"rev-vdW-DF2": [3.5, 5.2, 6.4], "r²SCAN+rVV10": [2.9, 4.7, 5.9], "optB88-vdW": [2.9, 4.7, 6.0], "RPBE": [3.2, 4.9, 6.2], "range": [0.6, 0.5, 0.5], "range_without_RPBE": [0.6, 0.5, 0.5]}}}, "in_rev-vdW-DF2": {"apart": {"CHC(O)O*": "C to 3 Ru; C to 1 Ru; O to 2 Ru; O to 1 Ru", "CC(O)O*": "C to 3 Ru; C to 2 Ru; O to 1 Ru (×2)", "H*": "H to 2 Ru"}, "along_the_path": {"before": {"eV_against_the_top_on_the_structures_mesh": -0.25, "parting_C1–H2_Å": 1.22, "bonded": "C to 3 Ru; H to 1 Ru; C to 2 Ru; O to 1 Ru (×2)"}, "top": {"eV_against_the_top_on_the_structures_mesh": 0.0, "parting_C1–H2_Å": 1.36, "bonded": "C to 3 Ru; H to 2 Ru; C to 2 Ru; O to 1 Ru (×2)"}, "after": {"eV_against_the_top_on_the_structures_mesh": -0.73, "parting_C1–H2_Å": 2.77, "bonded": "C to 3 Ru; H to 3 Ru; C to 2 Ru; O to 1 Ru (×2)"}}, "at_the_top": {"bonds_to_the_slab_Å": {"C1–Ru(s)": [2.07, 2.1, 2.11], "H2–Ru(s)": [1.9, 1.99], "C3–Ru(s)": [2.42, 2.44], "O4–Ru(s)": [2.04], "O5–Ru(s)": [2.04]}, "own_bonds_Å": {"C1–H2": 1.36, "C1–C3": 1.49, "C3–O4": 1.31, "C3–O5": 1.31}, "bader_charge_e": -1.24, "bader_charges_e": {"C1": -0.5, "H2": 0.01, "C3": 1.3, "O4": -1.03, "O5": -1.03}, "work_function_eV": {"clean": 4.87, "with_it": 5.22}, "d_band_centre_of_the_bonded_atoms_when_clean_eV": -1.45, "largest_move_of_a_slab_atom_Å": 0.14, "wavenumbers_cm-1": "403i 156 243 273 335 349 398 509 563 653 662 943 1157 1246 1289", "structure_Å": "C1 0.00 0.00 0.03; H2 -0.84 1.06 0.18; C3 1.01 0.10 1.11; O4 1.58 -0.99 1.58; O5 1.33 1.28 1.59; Ru(s) 0.16 1.44 -1.51; Ru(s) 0.44 -1.34 -1.49; Ru(s) -1.98 -0.23 -0.63; Ru(s) 2.43 1.67 -0.09; Ru(s) 2.73 -1.10 -0.09"}}, "run_times": ["a search for a fragment's poses with the learned potential PET-MAD (85 atoms): 463 s on 16 vCPUs (Intel Xeon).", "a search for a step's saddles with the learned potential PET-MAD (85 atoms): 598 s on 16 vCPUs (AMD EPYC).", "rev-vdW-DF2 search for a saddle and its ends in our DFT code, with the learned potential PET-MAD choosing the steps (85 atoms): 1,534 s on 16 vCPUs (Intel Xeon).", "rev-vdW-DF2 relaxation of a slab in our DFT code (80 atoms): 45 s on 16 vCPUs (AMD EPYC).", "rev-vdW-DF2 single point on a slab in our DFT code, with a search for lower electronic states, 3 runs (80 to 85 atoms): 29 to 1,393 s each on 16 vCPUs (AMD EPYC, Intel Xeon).", "r²SCAN+rVV10 single point on a slab in our DFT code, with a search for lower electronic states, 2 runs (80 to 85 atoms): 156 to 938 s each on 16 vCPUs (AMD EPYC, Intel Xeon).", "optB88-vdW single point on a slab in our DFT code, with a search for lower electronic states, 2 runs (80 to 85 atoms): 54 to 333 s each on 16 vCPUs (AMD EPYC, Intel Xeon).", "RPBE single point on a slab in our DFT code, with a search for lower electronic states, 2 runs (80 to 85 atoms): 37 to 155 s each on 16 vCPUs (AMD EPYC, Intel Xeon).", "searches for saddles and their ends with a learned potential, and not DFT (85 atoms): 22 s on one shared H100.", "rev-vdW-DF2 force constants of an adsorbate by finite differences in our DFT code (85 atoms): 665 s on 16 vCPUs (AMD EPYC)."]}